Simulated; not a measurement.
{"series": "A free film of antipolar orthorhombic (Pbca) Hf0.5Zr0.5O2 with (100) faces, 6 layers of cations thick, at its crystal's own lattice, with n × (NH3 taken up) on each face of the cell", "what_changes": "the number n", "about": "These values are gathered from the members' own records, and the series may have further members that aren't given here. A pair of members is compared in the methods that have both. The methods disagree on it if two put it in opposite orders, each by more than any stated margin, and it's otherwise too close to tell if one is within that margin. Signs are counted likewise. A percentage is null where the mean size is within the margin. Agreement between methods doesn't show that they're right.", "quantities": [{"quantity": "the mean surface energy of its two faces, against free NH3 at 0 K, in J/m²", "methods_and_checks": ["Single points, in VASP unless another code is named, on r²SCAN+rVV10 structures that the learned potential PET-MAD searched, at 0 K with static nuclei. One-shot HSE06 is HSE06's energy and levels on r²SCAN+rVV10's orbitals, without self-consistency. r²SCAN+rVV10's adsorption energies of water, with no vibrations, against 10 heats measured on oxides' powders: 39% off on average (our mark is 25%), and 10 are too large in size; the changes between them are 59% off (mark 50%), and 26 of 33 go the right way. This missed our marks. r²SCAN+rVV10's adsorption energies of water and ammonia, with no vibrations, against 6 from thermal desorption off single faces of TiO2 and MgO: 24% off on average (our mark is 25%), and 5 are too large in size; the changes between them are 40% off (mark 50%), and 6 of 6 go the right way. This met our marks. r²SCAN+rVV10's surface energies with water, against 7 measured on powders: 62% off on average (our mark is 25%), and 0 are too large in size; the changes between them are 92% off (mark 50%), and 13 of 17 go the right way. This missed our marks. A search with twice the effort, from another seed, found a lower form, by over 0.02 J/m², in 3 of 34 films with an ending or moved ions that keep their phase. The largest gain was 0.09 J/m², or 8% of their mean surface energy. The records give the forms so found, but a film with no such start may have missed as much."], "members": [{"member": "n = 1", "note": "The bare film that its change counts from is only metastable, 0.36 J/m² over one that has left the phase, in r²SCAN+rVV10.", "r²SCAN+rVV10": 1.226, "r²SCAN": 1.081, "PBEsol": 0.925, "LDA": 0.923, "one-shot HSE06": 1.033, "HSE06": 1.026}, {"member": "n = 2", "note": "The first empty level of the film lies so near the vacuum's that it may be a state of the vacuum. The bare film that its change counts from is only metastable, 0.36 J/m² over one that has left the phase, in r²SCAN+rVV10.", "r²SCAN+rVV10": 0.524, "r²SCAN": 0.513, "PBEsol": 0.35, "LDA": 0.059, "one-shot HSE06": 0.616, "HSE06": 0.608}], "agreement": {"margin": 0.02, "all methods": {"on_each_member's_sign": {"agree": 2, "disagree": 0}, "on_each_pair's_order": {"agree": 1, "disagree": 0}}, "r²SCAN against r²SCAN+rVV10": {"on_each_member's_sign": {"agree": 2, "disagree": 0}, "on_each_pair's_order": {"agree": 1, "disagree": 0}, "mean_difference": -0.078, "mean_absolute_difference_as_percent_of_the_mean_size": 8.9, "mean_absolute_difference_in_changes_between_members_as_percent_of_their_mean_size": 19.1}, "PBEsol against r²SCAN+rVV10": {"on_each_member's_sign": {"agree": 2, "disagree": 0}, "on_each_pair's_order": {"agree": 1, "disagree": 0}, "mean_difference": -0.237, "mean_absolute_difference_as_percent_of_the_mean_size": 27.1, "mean_absolute_difference_in_changes_between_members_as_percent_of_their_mean_size": 18.1}, "LDA against r²SCAN+rVV10": {"on_each_member's_sign": {"agree": 2, "disagree": 0}, "on_each_pair's_order": {"agree": 1, "disagree": 0}, "mean_difference": -0.384, "mean_absolute_difference_as_percent_of_the_mean_size": 43.9, "mean_absolute_difference_in_changes_between_members_as_percent_of_their_mean_size": 23.1}, "one-shot HSE06 against r²SCAN+rVV10": {"on_each_member's_sign": {"agree": 2, "disagree": 0}, "on_each_pair's_order": {"agree": 1, "disagree": 0}, "mean_difference": -0.0505, "mean_absolute_difference_as_percent_of_the_mean_size": 16.3, "mean_absolute_difference_in_changes_between_members_as_percent_of_their_mean_size": 40.6}, "HSE06 against r²SCAN+rVV10": {"on_each_member's_sign": {"agree": 2, "disagree": 0}, "on_each_pair's_order": {"agree": 1, "disagree": 0}, "mean_difference": -0.058, "mean_absolute_difference_as_percent_of_the_mean_size": 16.2, "mean_absolute_difference_in_changes_between_members_as_percent_of_their_mean_size": 40.5}}}, {"quantity": "the film's energy over the compound's usual crystal, against free NH3 at 0 K, in meV per cation", "methods_and_checks": ["Single points, in VASP unless another code is named, on r²SCAN+rVV10 structures that the learned potential PET-MAD searched, at 0 K with static nuclei. One-shot HSE06 is HSE06's energy and levels on r²SCAN+rVV10's orbitals, without self-consistency. r²SCAN+rVV10's adsorption energies of water, with no vibrations, against 10 heats measured on oxides' powders: 39% off on average (our mark is 25%), and 10 are too large in size; the changes between them are 59% off (mark 50%), and 26 of 33 go the right way. This missed our marks. r²SCAN+rVV10's adsorption energies of water and ammonia, with no vibrations, against 6 from thermal desorption off single faces of TiO2 and MgO: 24% off on average (our mark is 25%), and 5 are too large in size; the changes between them are 40% off (mark 50%), and 6 of 6 go the right way. This met our marks. r²SCAN+rVV10's surface energies with water, against 7 measured on powders: 62% off on average (our mark is 25%), and 0 are too large in size; the changes between them are 92% off (mark 50%), and 13 of 17 go the right way. This missed our marks. A search with twice the effort, from another seed, found a lower form, by over 0.02 J/m², in 3 of 34 films with an ending or moved ions that keep their phase. The largest gain was 0.09 J/m², or 8% of their mean surface energy. The records give the forms so found, but a film with no such start may have missed as much."], "members": [{"member": "n = 1", "note": "The bare film that its change counts from is only metastable, 0.36 J/m² over one that has left the phase, in r²SCAN+rVV10.", "r²SCAN+rVV10": 359.8, "r²SCAN": 339.2, "PBEsol": 296.0, "LDA": 281.6, "one-shot HSE06": 339.7, "HSE06": 338.5}, {"member": "n = 2", "note": "The first empty level of the film lies so near the vacuum's that it may be a state of the vacuum. The bare film that its change counts from is only metastable, 0.36 J/m² over one that has left the phase, in r²SCAN+rVV10.", "r²SCAN+rVV10": 166.2, "r²SCAN": 182.6, "PBEsol": 137.4, "LDA": 43.0, "one-shot HSE06": 224.9, "HSE06": 223.3}], "agreement": {"margin": 3.0, "all methods": {"on_each_member's_sign": {"agree": 2, "disagree": 0}, "on_each_pair's_order": {"agree": 1, "disagree": 0}}, "r²SCAN against r²SCAN+rVV10": {"on_each_member's_sign": {"agree": 2, "disagree": 0}, "on_each_pair's_order": {"agree": 1, "disagree": 0}, "mean_difference": -2.1, "mean_absolute_difference_as_percent_of_the_mean_size": 7.0, "mean_absolute_difference_in_changes_between_members_as_percent_of_their_mean_size": 19.1}, "PBEsol against r²SCAN+rVV10": {"on_each_member's_sign": {"agree": 2, "disagree": 0}, "on_each_pair's_order": {"agree": 1, "disagree": 0}, "mean_difference": -46.3, "mean_absolute_difference_as_percent_of_the_mean_size": 17.6, "mean_absolute_difference_in_changes_between_members_as_percent_of_their_mean_size": 18.1}, "LDA against r²SCAN+rVV10": {"on_each_member's_sign": {"agree": 2, "disagree": 0}, "on_each_pair's_order": {"agree": 1, "disagree": 0}, "mean_difference": -101.0, "mean_absolute_difference_as_percent_of_the_mean_size": 38.3, "mean_absolute_difference_in_changes_between_members_as_percent_of_their_mean_size": 23.2}, "one-shot HSE06 against r²SCAN+rVV10": {"on_each_member's_sign": {"agree": 2, "disagree": 0}, "on_each_pair's_order": {"agree": 1, "disagree": 0}, "mean_difference": 19.3, "mean_absolute_difference_as_percent_of_the_mean_size": 15.0, "mean_absolute_difference_in_changes_between_members_as_percent_of_their_mean_size": 40.7}, "HSE06 against r²SCAN+rVV10": {"on_each_member's_sign": {"agree": 2, "disagree": 0}, "on_each_pair's_order": {"agree": 1, "disagree": 0}, "mean_difference": 17.9, "mean_absolute_difference_as_percent_of_the_mean_size": 14.9, "mean_absolute_difference_in_changes_between_members_as_percent_of_their_mean_size": 40.5}}}, {"quantity": "the film's gap, in eV", "methods_and_checks": ["Single points, in VASP unless another code is named, on r²SCAN+rVV10 structures that the learned potential PET-MAD searched, at 0 K with static nuclei. One-shot HSE06 is HSE06's energy and levels on r²SCAN+rVV10's orbitals, without self-consistency. The crystals' ionisation energies in HSE06, one-shot or self-consistent, against 9 from photoemission on oxides and GaN: 7% off on average (our mark is 10%), and 3 are too large in size; the changes between them are 71% off (mark 50%), and 24 of 27 go the right way. This missed our marks. A search with twice the effort, from another seed, found a lower form, by over 0.02 J/m², in 3 of 34 films with an ending or moved ions that keep their phase. The largest gain was 0.09 J/m², or 8% of their mean surface energy. The records give the forms so found, but a film with no such start may have missed as much. With hydrogen on the faces, the levels depend on which of several nearly tied arrangements is lowest. In 33 of our first 94 watered films with several forms, those within 0.1 eV of each other differed by over 0.5 eV in the vacuum's step, and by up to 1.9 eV, or 30% of an ionisation energy. One-shot gaps are wider than self-consistent ones by 10% in TiO2, 32% in CeO2, and within 5% of them in our other compounds that had both."], "members": [{"member": "n = 1", "note": "The bare film that its change counts from is only metastable, 0.36 J/m² over one that has left the phase, in r²SCAN+rVV10.", "r²SCAN+rVV10": 4.25, "one-shot HSE06": 5.47, "HSE06": 5.35}, {"member": "n = 2", "note": "The first empty level of the film lies so near the vacuum's that it may be a state of the vacuum. The bare film that its change counts from is only metastable, 0.36 J/m² over one that has left the phase, in r²SCAN+rVV10.", "r²SCAN+rVV10": 4.18, "one-shot HSE06": 4.81, "HSE06": 4.71}], "agreement": {"margin": 0.05, "all methods": {"on_each_member's_sign": {"agree": 2, "disagree": 0}, "on_each_pair's_order": {"agree": 1, "disagree": 0}}, "one-shot HSE06 against r²SCAN+rVV10": {"on_each_member's_sign": {"agree": 2, "disagree": 0}, "on_each_pair's_order": {"agree": 1, "disagree": 0}, "mean_difference": 0.925, "mean_absolute_difference_as_percent_of_the_mean_size": 21.9, "mean_absolute_difference_in_changes_between_members_as_percent_of_their_mean_size": 842.9}, "HSE06 against r²SCAN+rVV10": {"on_each_member's_sign": {"agree": 2, "disagree": 0}, "on_each_pair's_order": {"agree": 1, "disagree": 0}, "mean_difference": 0.815, "mean_absolute_difference_as_percent_of_the_mean_size": 19.3, "mean_absolute_difference_in_changes_between_members_as_percent_of_their_mean_size": 814.3}}}, {"quantity": "the crystal's ionisation energy through the film's faces, as their mean, in eV", "methods_and_checks": ["Single points, in VASP unless another code is named, on r²SCAN+rVV10 structures that the learned potential PET-MAD searched, at 0 K with static nuclei. One-shot HSE06 is HSE06's energy and levels on r²SCAN+rVV10's orbitals, without self-consistency. The crystals' ionisation energies in HSE06, one-shot or self-consistent, against 9 from photoemission on oxides and GaN: 7% off on average (our mark is 10%), and 3 are too large in size; the changes between them are 71% off (mark 50%), and 24 of 27 go the right way. This missed our marks. A search with twice the effort, from another seed, found a lower form, by over 0.02 J/m², in 3 of 34 films with an ending or moved ions that keep their phase. The largest gain was 0.09 J/m², or 8% of their mean surface energy. The records give the forms so found, but a film with no such start may have missed as much. With hydrogen on the faces, the levels depend on which of several nearly tied arrangements is lowest. In 33 of our first 94 watered films with several forms, those within 0.1 eV of each other differed by over 0.5 eV in the vacuum's step, and by up to 1.9 eV, or 30% of an ionisation energy. One-shot gaps are wider than self-consistent ones by 10% in TiO2, 32% in CeO2, and within 5% of them in our other compounds that had both."], "members": [{"member": "n = 1", "note": "The bare film that its change counts from is only metastable, 0.36 J/m² over one that has left the phase, in r²SCAN+rVV10.", "r²SCAN+rVV10": 5.78, "one-shot HSE06": 6.54, "HSE06": 6.5}, {"member": "n = 2", "note": "The first empty level of the film lies so near the vacuum's that it may be a state of the vacuum. The bare film that its change counts from is only metastable, 0.36 J/m² over one that has left the phase, in r²SCAN+rVV10.", "r²SCAN+rVV10": 4.63, "one-shot HSE06": 5.39, "HSE06": 5.3}], "agreement": {"margin": 0.05, "all methods": {"on_each_member's_sign": {"agree": 2, "disagree": 0}, "on_each_pair's_order": {"agree": 1, "disagree": 0}}, "one-shot HSE06 against r²SCAN+rVV10": {"on_each_member's_sign": {"agree": 2, "disagree": 0}, "on_each_pair's_order": {"agree": 1, "disagree": 0}, "mean_difference": 0.76, "mean_absolute_difference_as_percent_of_the_mean_size": 14.6, "mean_absolute_difference_in_changes_between_members_as_percent_of_their_mean_size": 0.0}, "HSE06 against r²SCAN+rVV10": {"on_each_member's_sign": {"agree": 2, "disagree": 0}, "on_each_pair's_order": {"agree": 1, "disagree": 0}, "mean_difference": 0.695, "mean_absolute_difference_as_percent_of_the_mean_size": 13.4, "mean_absolute_difference_in_changes_between_members_as_percent_of_their_mean_size": 4.3}}}, {"quantity": "the energy of the change from the bare film, against free NH3 at 0 K, in eV for each (NH3 taken up)", "methods_and_checks": ["Single points, in VASP unless another code is named, on r²SCAN+rVV10 structures that the learned potential PET-MAD searched, at 0 K with static nuclei. One-shot HSE06 is HSE06's energy and levels on r²SCAN+rVV10's orbitals, without self-consistency. r²SCAN+rVV10's adsorption energies of water, with no vibrations, against 10 heats measured on oxides' powders: 39% off on average (our mark is 25%), and 10 are too large in size; the changes between them are 59% off (mark 50%), and 26 of 33 go the right way. This missed our marks. r²SCAN+rVV10's adsorption energies of water and ammonia, with no vibrations, against 6 from thermal desorption off single faces of TiO2 and MgO: 24% off on average (our mark is 25%), and 5 are too large in size; the changes between them are 40% off (mark 50%), and 6 of 6 go the right way. This met our marks. r²SCAN+rVV10's surface energies with water, against 7 measured on powders: 62% off on average (our mark is 25%), and 0 are too large in size; the changes between them are 92% off (mark 50%), and 13 of 17 go the right way. This missed our marks. A search with twice the effort, from another seed, found a lower form, by over 0.02 J/m², in 3 of 34 films with an ending or moved ions that keep their phase. The largest gain was 0.09 J/m², or 8% of their mean surface energy. The records give the forms so found, but a film with no such start may have missed as much."], "members": [{"member": "n = 1", "note": "The bare film that its change counts from is only metastable, 0.36 J/m² over one that has left the phase, in r²SCAN+rVV10.", "r²SCAN+rVV10": -1.669, "r²SCAN": -1.497, "PBEsol": -1.498, "LDA": -1.867, "one-shot HSE06": -1.35, "HSE06": -1.353}, {"member": "n = 2", "note": "The first empty level of the film lies so near the vacuum's that it may be a state of the vacuum. The bare film that its change counts from is only metastable, 0.36 J/m² over one that has left the phase, in r²SCAN+rVV10.", "r²SCAN+rVV10": -1.415, "r²SCAN": -1.218, "PBEsol": -1.225, "LDA": -1.649, "one-shot HSE06": -1.019, "HSE06": -1.022}], "agreement": {"margin": 0.03, "all methods": {"on_each_member's_sign": {"agree": 2, "disagree": 0}, "on_each_pair's_order": {"agree": 1, "disagree": 0}}, "r²SCAN against r²SCAN+rVV10": {"on_each_member's_sign": {"agree": 2, "disagree": 0}, "on_each_pair's_order": {"agree": 1, "disagree": 0}, "mean_difference": 0.184, "mean_absolute_difference_as_percent_of_the_mean_size": 12.0, "mean_absolute_difference_in_changes_between_members_as_percent_of_their_mean_size": 9.8}, "PBEsol against r²SCAN+rVV10": {"on_each_member's_sign": {"agree": 2, "disagree": 0}, "on_each_pair's_order": {"agree": 1, "disagree": 0}, "mean_difference": 0.18, "mean_absolute_difference_as_percent_of_the_mean_size": 11.7, "mean_absolute_difference_in_changes_between_members_as_percent_of_their_mean_size": 7.5}, "LDA against r²SCAN+rVV10": {"on_each_member's_sign": {"agree": 2, "disagree": 0}, "on_each_pair's_order": {"agree": 1, "disagree": 0}, "mean_difference": -0.216, "mean_absolute_difference_as_percent_of_the_mean_size": 14.0, "mean_absolute_difference_in_changes_between_members_as_percent_of_their_mean_size": 14.2}, "one-shot HSE06 against r²SCAN+rVV10": {"on_each_member's_sign": {"agree": 2, "disagree": 0}, "on_each_pair's_order": {"agree": 1, "disagree": 0}, "mean_difference": 0.358, "mean_absolute_difference_as_percent_of_the_mean_size": 23.2, "mean_absolute_difference_in_changes_between_members_as_percent_of_their_mean_size": 30.3}, "HSE06 against r²SCAN+rVV10": {"on_each_member's_sign": {"agree": 2, "disagree": 0}, "on_each_pair's_order": {"agree": 1, "disagree": 0}, "mean_difference": 0.355, "mean_absolute_difference_as_percent_of_the_mean_size": 23.0, "mean_absolute_difference_in_changes_between_members_as_percent_of_their_mean_size": 30.3}}}, {"quantity": "the mean surface stress, in N/m", "methods_and_checks": ["Single points, in VASP unless another code is named, on r²SCAN+rVV10 structures that the learned potential PET-MAD searched, at 0 K with static nuclei. One-shot HSE06 is HSE06's energy and levels on r²SCAN+rVV10's orbitals, without self-consistency. It hasn't been checked against measurements. A search with twice the effort, from another seed, found a lower form, by over 0.02 J/m², in 3 of 34 films with an ending or moved ions that keep their phase. The largest gain was 0.09 J/m², or 8% of their mean surface energy. The records give the forms so found, but a film with no such start may have missed as much."], "members": [{"member": "n = 1", "note": "The bare film that its change counts from is only metastable, 0.36 J/m² over one that has left the phase, in r²SCAN+rVV10.", "r²SCAN+rVV10": -0.95}, {"member": "n = 2", "note": "The first empty level of the film lies so near the vacuum's that it may be a state of the vacuum. The bare film that its change counts from is only metastable, 0.36 J/m² over one that has left the phase, in r²SCAN+rVV10.", "r²SCAN+rVV10": -1.19}]}]}